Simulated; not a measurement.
{"formula": "DyMoO4Cl", "space_group": "C2/m", "property": "point defect", "of": {"defect": "Zr on Dy's site"}, "method": {"name": "HSE06 supercell at one k-point, with the atoms held where r²SCAN left them after a search in PBEsol, and corrected for its size", "program": "VASP 6.6.1, with our DFT code for the band gap and the permittivities, and pydefect 0.10.1 for the correction"}, "notes": ["Charges from +1 to −1 were calculated, in a supercell of 56 atoms whose images lie 9.9 Å apart. There, at one mean-value k-point, away from Γ, VASP relaxed eleven defect structures with PBEsol, and then, with r²SCAN, the best at each charge that the defect held. A relaxation stops, often at its first step in the second functional, once it is predicted to gain under 4 meV more in the first or 8 meV in the second, and that gain is counted. One that runs out of steps may have up to 50 meV left. The size correction (after Kumagai and Oba) uses a static permittivity of 8.2 to 9.9 by axis.", "Only the nearest neighbours are listed, so longer bonds may be left out.", "In such a compound of Mo, HSE06's gap may be too wide as well as too narrow, and the levels' depths err with it.", "The remaining notes are on the crystal's structure and ground state.", "Dy is calculated as trivalent, with its 4f electrons held in the core, so their moment and levels are left out. Its PAW file is pslibrary's, regenerated with an added f projector that was set by agreement with VASP.", "The gap in r²SCAN is usually too narrow, but the 4f levels that are left out, above all Pr's and Tb's, can really lie inside a wide gap, and make the real one narrower still."], "caution": "Some of these results are doubtful; see the notes after them.", "values": {"host_band_gap_eV": 3.8, "stable_charges": [1, 0], "further_charges_may_be_stable": true, "transition_levels": [{"charges": "+1/0", "above_valence_band_eV": 2.97, "below_conduction_band_eV": 0.83}]}, "structure": {"cell": {"a": 10.223, "b": 7.224, "c": 6.82, "beta": 107.25}, "sites": [["Dy", "4i", 0.2229, 0, 0.1105], ["Mo", "4i", 0.3625, 0, 0.7315], ["O", "4i", 0.2953, 0, 0.4654], ["O", "4i", 0.4584, 0, 0.2007], ["O", "8j", 0.1997, 0.3106, 0.1529], ["Cl", "4i", 0.0092, 0, 0.7636]], "relaxed_in": "r²SCAN", "starting_structure": "a calculated one from the Materials Project"}, "ground_state": {"method": "r²SCAN", "program": "our DFT code", "energy_above_hull_meV_per_atom": 0, "magnetic_order_without_4f_moments": "none"}, "notes_on_the_results": {"notes": ["VASP then ran HSE06 on two of the defect's structures and on the perfect cell, with the atoms held. Those are the states that were stable in r²SCAN or might become so, with any other spin that lay lowest in PBEsol but that neither of the two could hold, and the hybrid hasn't tested any other charge. The valence-band top is the perfect cell's highest level, moved by r²SCAN's step from its k-point to the true top, and the gap of 3.8 eV is HSE06's by our DFT code. The 4f electrons of Dy are held in the core, so any band edge, level or trapping that they would bring is left out.", "As the Fermi level rises through the gap, the defect's charge goes from +1 to 0. (+1/0) lies 2.97 eV above the valence-band top and 0.83 eV below the conduction-band bottom. No negative state was found to be stable in the gap (but no starting structure put a second electron into the first one's distortion).", "Counting from the valence-band top, the study from r²SCAN's energies, in the same gap, has (+1/0) at 2.38 eV. That study's energy at a charge of 0 isn't plain r²SCAN's, whose self-interaction tends to spread a carrier. The trapped electron's energy is taken from its orbital, as calculated in the same structure without that carrier.", "At a charge of +1, it has 6 O at 2.13 to 2.52 Å and 2 Cl at 2.57 to 2.68 Å, where Dy had 6 O at 2.28 to 2.56 Å and 2 Cl at 2.70 to 2.75 Å. At a charge of 0, with one unpaired electron and 86% of the atoms' spin on one Mo, it has 6 O at 2.17 to 2.27 Å and 2 Cl at 2.63 to 2.75 Å, where Dy had 6 O at 2.28 to 2.56 Å and 2 Cl at 2.70 to 2.75 Å.", "With self-interaction taken out, the study in r²SCAN traps an electron 1.42 eV from the conduction-band bottom, at a charge of 0. Methods can differ by half an eV or more on such a carrier, even on one structure.", "Where Zr has a partly filled d or f shell, its levels are less sure, since its structures and spins come from semilocal functionals, and a hybrid too can misplace such a shell. At a charge of −1 the extra electrons spread widely from each of the search's usual starting structures that settled in PBEsol, whose conduction band lies too low. So four distorted starting structures were relaxed again at a k-point where that band lies 0.19 eV higher. None gave a settled structure with those electrons localised in the gap. A DX centre isn't ruled out."], "on_the_method": {"known_error": "Twenty donors' levels were 0.13 eV from measured ones on average, but the eight deeper than 0.1 eV were 0.3 off and the worst 1.2."}}, "run_times": {"this_property": ["Our DFT code, r²SCAN single point (14 atoms, 48 k-points): 18 s on 4 vCPUs (Intel Xeon).", "Our DFT code, HSE06 single point with band energies (14 atoms, 48 k-points, bands at 5 k-points): 2.0 min on 16 vCPUs (Intel Xeon).", "Our DFT code, r²SCAN single point with band energies (14 atoms, 84 k-points, bands at 4 k-points): 22 s on 4 vCPUs (Intel Xeon).", "Our DFT code, r²SCAN DFPT Γ-point phonons, permittivity and Born charges with their ground state (14 atoms, 48 k-points): 9.4 min on 16 vCPUs (Intel Xeon).", "pydefect, finite-size charge corrections, 21 runs: 2 to 4 s each on 4 vCPUs, summing to 50 s.", "Its runs, timed or not, include those on the perfect crystal, and the semilocal search for the defect's structures."]}}